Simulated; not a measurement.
{"formula": "Rb3NdTb2S6", "space_group": "C2/m", "property": "orbital make-up of the electronic states", "method": {"name": "r²SCAN+rVV10, with Löwdin's projections of the states", "program": "our DFT code", "known_error": "In our tests on 61 crystals, our DFT code and VASP agreed within 0.05 eV on a centre and 1 point on a share nine times in ten, but another choice of orbitals often changes a share by 10 to 60% of itself, and typically moves a centre by 0.1 eV, or by 0.3 for an early metal's d and 0.7 for a metal's p."}, "notes": ["Our DFT code projects the states on free atoms' orbitals, made orthogonal by Löwdin's method, and our own script averages over energy, so counts and shares are approximate.", "A shell's centre is the mean energy of the middle 80% of its filled states, over all its element's atoms, and its marks are the means around their 10% and 90% points. Its count includes its share of the bonds, so a formally empty shell has one too.", "Energies are from the valence-band top, and states are counted down to −17 eV. A shell may have gaps between its marks, so its centre is a mean and needn't be a level. Weight in a distant band can pull a mark far out, and the centre too.", "The shares of the highest filled and the lowest empty state are means over any states that are degenerate with them. Those within 0.3 eV can differ, since a flatter band nearby can outweigh that state.", "The rest of the states lies in shells that aren't named, such as most elements' outer s, or in no orbital, as between the atoms. Most metals' empty p shells aren't projected on, so their neighbours' counts and shares take in part of that weight.", "The d shells of Nd and Tb are wide enough to take in part of the neighbours' states, so their weight in the filled states can be too high.", "These states are calculated without spin–orbit coupling, which would split Rb 4p.", "The remaining notes are on the crystal's structure and ground state.", "Nd and Tb are calculated as trivalent, with their 4f electrons held in the core, so those moments and levels are left out. Their PAW files are pslibrary's, regenerated with an added f projector that was set by agreement with VASP.", "The gap in r²SCAN+rVV10 is usually too narrow, but the 4f levels that are left out, above all Pr's and Tb's, can really lie inside a wide gap, and make the real one narrower still."], "structure": {"cell": {"a": 7.108, "b": 12.312, "c": 7.98, "beta": 107.28}, "sites": [["Rb", "2a", 0, 0, 0], ["Rb", "4g", 0, 0.3347, 0], ["Nd", "2d", 0, 0.5, 0.5], ["Tb", "4h", 0, 0.1668, 0.5], ["S", "4i", 0.2244, 0, 0.6961], ["S", "8j", 0.236, 0.3295, 0.6965]], "relaxed_in": "r²SCAN+rVV10", "starting_structure": "a calculated one from the Alexandria database"}, "values": {"filled_shells": {"Rb 4p": {"electrons_per_atom": 6.0, "centre_eV": -10.05, "lower_mark_eV": -10.7, "upper_mark_eV": -9.8}, "Nd 5d": {"electrons_per_atom": 1.8, "centre_eV": null, "lower_mark_eV": null, "upper_mark_eV": -1.0}, "Tb 5d": {"electrons_per_atom": 1.8, "centre_eV": null, "lower_mark_eV": null, "upper_mark_eV": -1.1}, "S 3p": {"electrons_per_atom": 4.9, "centre_eV": -1.33, "lower_mark_eV": -2.4, "upper_mark_eV": -0.4}}, "shares_within_0.3_eV_of_the_valence_band_top_percent": {"S 3p": 95, "Tb 5d": 1, "Nd 5d": 1, "the rest": 3}, "shares_within_0.3_eV_of_the_conduction_band_bottom_percent": {"Tb 5d": 43, "Nd 5d": 29, "S 3p": 8, "the rest": 20}, "shares_of_the_highest_filled_state_percent": {"S 3p": 98, "the rest": 2}, "shares_of_the_lowest_empty_state_percent": {"Tb 5d": 44, "Nd 5d": 29, "S 3p": 7, "the rest": 21}}, "ground_state": {"method": "r²SCAN+rVV10", "program": "our DFT code", "energy_above_hull_meV_per_atom": 3, "magnetic_order_without_4f_moments": "none"}, "notes_on_the_results": {"notes": ["Part of Nd 5d lies far down, among the s bands, which pull its lower mark down to −10.9 eV, and can pull its centre too, which comes out at −2.62 eV, so neither is given as a value.", "Part of Tb 5d lies far down, among the s bands, which pull its lower mark down to −11.0 eV, and can pull its centre too, which comes out at −2.70 eV, so neither is given as a value.", "The highest energy at which Rb 4p holds most of the states is −9.55 eV, and the next band begins 6.55 eV above that."]}, "run_times": {"this_property": ["Our DFT code, r²SCAN+rVV10 single point with density of states (12 atoms, 100 k-points, 800-point k-mesh for the density of states): 43 s on 16 vCPUs (Intel Xeon)."]}}